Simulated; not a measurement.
{"formula": "K2Bi8Se13", "space_group": "C2/m", "property": "band gap", "method": {"name": "HSE06, without phonons or spin–orbit coupling, but for the values that name the coupling", "program": "dft", "known_error": "In our tests on 56 compounds of Tl, Pb or Bi, HSE06 without spin–orbit coupling missed the measured gap by 0.5 eV on average, and was usually too wide."}, "notes": ["HSE06's band edges were sought on its k-mesh, at points where the ground state's bands lie at or near their edges, and where its own levels pointed to a narrower gap. So a place that symmetry doesn't fix is usually taken from those bands, and is only rough.", "The change that spin–orbit coupling makes to the gap is from HSE06 made self-consistent with it.", "HSE06's band edges weren't searched for again with the coupling, so its gap with that may really be narrower.", "The gap with the coupling is the one to compare with measurement.", "In our tests on 16 gaps under 4 eV, HSE06 with the coupling was 0.2 eV narrower than measured on average, and it can be 1 eV narrower in an ionic crystal.", "Coordinates of k are in the reciprocal axes of the conventional cell."], "caution": "The crystal's structure or ground state is in some doubt; see the notes after the results.", "values": {"band_gap_eV": 1.3, "gap_type": "indirect", "valence_top_at": "near k = (0.22, 0, 0.21)", "conduction_bottom_at": "zone-boundary point k = (1, 0, 0)", "least_direct_gap_eV": 1.47, "least_direct_gap_at": "near k = (0.89, 0, 0.06)", "band_gap_with_spin_orbit_eV": 0.69, "least_direct_gap_with_spin_orbit_eV": 0.84}, "measured": ["Measured on K2Bi8Se13 (β, P21/m): band gap 0.59 eV (298 K).", "Measured on K2Bi8Se13 (phase not stated): band gap 0.76 eV.", "Measured on K2Bi8Se13 (β, P21/m): optical gap 0.54 eV (approximate value, optical).", "Measured on K2Bi8Se13 (β, P21/m): optical gap 0.59 eV (infrared absorption)."], "structure": {"cell": {"a": 27.205, "b": 4.165, "c": 12.14, "beta": 91.83}, "sites": [["K", "4i", 0.4135, 0, 0.4488], ["Bi", "4i", 0.0751, 0, 0.2057], ["Bi", "4i", 0.1888, 0, 0.9532], ["Bi", "4i", 0.2813, 0, 0.6329], ["Bi", "4i", 0.4411, 0, 0.121], ["Se", "2a", 0, 0, 0], ["Se", "4i", 0.111, 0, 0.7706], ["Se", "4i", 0.1405, 0, 0.3827], ["Se", "4i", 0.2544, 0, 0.1431], ["Se", "4i", 0.2915, 0, 0.4114], ["Se", "4i", 0.3703, 0, 0.929], ["Se", "4i", 0.4819, 0, 0.6975]], "relaxed_in": "r²SCAN+rVV10", "starting_structure": "a calculated one from the Materials Project"}, "ground_state": {"method": "r²SCAN+rVV10", "program": "dft", "energy_above_hull_meV_per_atom": 0, "band_gap_eV": 1.07, "band_gap_with_spin_orbit_eV": 0.53, "magnetic_order": "none"}, "notes_on_the_results": {"notes": ["At their nearest, the two edges' k-points lie 0.21 Å⁻¹ apart.", "The remaining notes are on the crystal's structure and ground state.", "Learned potentials relaxed some other structures of this formula and put them higher, and DFT didn't calculate them, so one may still be lower.", "The ground state's band edges weren't searched for again with spin–orbit coupling, so its gap with that may be too wide."]}, "run_times": {"this_property": ["HSE06 single point with band energies, 2 runs (23 atoms): 47 s (10 k-points, bands at 3 k-points) and 96 s (20 k-points, bands at 8 k-points) on 32 vCPUs (Intel Xeon).", "HSE06+SOC single point with band energies (23 atoms, 10 k-points, bands at 3 k-points): 2.5 min on 32 vCPUs (AMD EPYC).", "Together these used 2.6 vCPU-hours."]}}